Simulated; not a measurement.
{"formula": "C6H8NO3P", "space_group": "P2_1", "property": "spin–orbit splittings at the band edges", "method": {"name": "r²SCAN with spin–orbit coupling", "program": "dft", "known_error": "In our tests on 11 semiconductors with no atom heavier than tellurium, r²SCAN's split-off energies were typically 5% under the measured ones (in Carrier and Wei, arXiv:cond-mat/0403409), while its gaps are usually too narrow, and its spin splittings have had only one test against measurement (Sakano et al., arXiv:1205.3005)."}, "notes": ["The bands, and so the gap, were made self-consistent with spin–orbit coupling, with no atom moved.", "Coordinates of k are in the reciprocal axes of the conventional cell.", "The remaining notes are on the crystal's structure and ground state.", "In a crystal of molecules, the gap in r²SCAN+rVV10 was typically 35 to 45% narrower than by G₀W₀ in our tests."], "structure": {"cell": {"a": 7.02, "b": 6.102, "c": 8.475, "beta": 100.33}, "sites": [["C", "2a", 0.1746, 0, 0.4322], ["C", "2a", 0.2104, 0.1317, 0.3072], ["C", "2a", 0.2127, 0.08, 0.5877], ["C", "2a", 0.2842, 0.3421, 0.3348], ["C", "2a", 0.2871, 0.2912, 0.6185], ["C", "2a", 0.323, 0.4209, 0.4913], ["H", "2a", 0.0404, 0.9575, 0.1258], ["H", "2a", 0.117, 0.8363, 0.4077], ["H", "2a", 0.1726, 0.1608, 0.0572], ["H", "2a", 0.1853, 0.9765, 0.6851], ["H", "2a", 0.2835, 0.9297, 0.131], ["H", "2a", 0.3146, 0.442, 0.2362], ["H", "2a", 0.3819, 0.5843, 0.5146], ["H", "2a", 0.4088, 0.7031, 0.9196], ["P", "2a", 0.3374, 0.3801, 0.8236], ["O", "2a", 0.1672, 0.3215, 0.9029], ["O", "2a", 0.3593, 0.6361, 0.8102], ["O", "2a", 0.4714, 0.7795, 0.0955], ["N", "2a", 0.1736, 0.0412, 0.1465]], "relaxed_in": "r²SCAN+rVV10", "starting_structure": "a measured one from the Crystallography Open Database"}, "values": {"r²SCAN_gap_without_the_coupling_eV": 4.26, "r²SCAN_gap_with_the_coupling_eV": 4.26, "valence_top_at": "zone-boundary point k = (0, 0, 0.5)", "conduction_bottom_at": "zone-boundary point k = (0, 0, 0.5)", "valence_spin_splitting_meV": 0, "valence_spin_splitting_coefficient_α_eV_Å": "under 0.05", "conduction_spin_splitting_meV": 0, "conduction_spin_splitting_coefficient_α_eV_Å": "under 0.05"}, "ground_state": {"method": "r²SCAN+rVV10", "program": "dft", "energy_above_hull_meV_per_atom": 132, "magnetic_order": "none"}, "notes_on_the_results": {"notes": ["Without the coupling, the valence edge at the zone-boundary point k = (0, 0, 0.5) has three levels within 265 meV. With it, the second pair of levels there lies 217 meV lower than the first, and the third 265 meV lower. The closest fit to one threefold level has a split-off energy of 3.6 meV. That doesn't count as a value, since unrelated levels can fit so small an energy by chance.", "Without the coupling, the conduction edge isn't a threefold level that lies clear of the other bands, so it gets no split-off energy.", "Spins at the valence edge: the band's two branches lie within 1 meV of each other. Near the zone-boundary point k = (0, 0, 0.5) they have no splitting that is linear in k, or one with a coefficient under 0.05 eV Å. The fit gives about 0.007, which is too small to be resolved here.", "Spins at the conduction edge: the band's two branches lie within 1 meV of each other. Near the zone-boundary point k = (0, 0, 0.5) they have no splitting that is linear in k, or one with a coefficient under 0.05 eV Å."]}, "run_times": {"this_property": ["r²SCAN single point (38 atoms, 36 k-points): 14 s on 4 vCPUs (AMD EPYC).", "r²SCAN single point (38 atoms, 120 k-points): 14 s on 16 vCPUs (AMD EPYC).", "r²SCAN single point with band energies, 3 runs (38 atoms, 36 k-points): from 10 s (bands at 17 k-points) to 24 s (bands at 84 k-points) on 16 vCPUs (AMD EPYC), summing to 53 s.", "r²SCAN+SOC single point with band energies (38 atoms, 36 k-points, with a search for the band edges over many further k-points): 78 s on 16 vCPUs (AMD EPYC).", "Together these used 40 vCPU-minutes."]}}